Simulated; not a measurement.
{"property": "binding energies and charge levels of a defect pair", "host": "wurtzite AlN", "formula": "AlN", "space_group": "P6_3mc", "defect": "Hf on a site of Al next to Hf on a site of Al", "symbol": "Hf_Al–Hf_Al", "method": "The defects' values and the gaps are calculated by DFT, and not measured. The main ones are the hybrid HSE06's, with PBE0's and r²SCAN's beside them where those were obtained. The program is the DFT code, a plane-wave PAW code, at 420 eV, with one mean-value k-point in each supercell. In every functional the cell is held at r²SCAN's lattice, and the host's sites and the distances between them are r²SCAN's. At each charge r²SCAN relaxed many starts in the small cell (sites, bonds made or broken, spins and random moves), and the best of those in the main cell. HSE06 then relaxed the best few at the charges that might be stable, with further starts where a carrier might settle on one atom. PBE0, whose gap is wider, relaxed HSE06's lowest states again. Charged cells have Kumagai and Oba's correction (Phys. Rev. B 89, 195205), by our own code, with the static permittivity. Band edges are the perfect crystal's in the same functional, a hybrid's from a coarse mesh plus r²SCAN's change to a fine one, and they aren't shifted to the measured gap. As a check of the size, r²SCAN's lowest structures were relaxed again in the large cell. There is no spin–orbit coupling, dispersion term or vibrational energy. Each run's spin is collinear and fixed. Open shells with no net spin were tried only on dangling bonds in a covalent crystal, or where some moments had turned over by themselves. Holes on separate anions were mostly tried only with parallel spins, so their net spin is undecided.", "known_error": "Against 60 measured levels of pairs, most of them in Si and none a deep one in an oxide, this method's HSE06 missed by 0.09 eV on average and by at most 0.42, so close levels or spins may be in the wrong order, and 14 of the 60 came out metastable or at or beyond a band's edge. Against 18 measured binding energies HSE06 missed by 0.21 eV on average and by at most 0.74, nearly always binding too strongly. Other functionals' values weren't checked against measurements. Levels in wide-gap oxides and nitrides are probably less sure, since they move with the share of exact exchange. The large cell moved about 95% of r²SCAN's levels and bindings by 0.09 eV or less, though it tends to move a layered host's further. Searching 61 defects again, with three times the random moves, found a lower state in HSE06 for 5 of them, by 0.2 to 0.5 eV, and at 7 of 183 stable charges.", "definitions": "The two parts are nearest neighbours of their kinds of site, and an interstitial lies beside its partner or on an atom beside it. A binding energy is the separate parts' energy less the pair's, so it's positive where they attract. At a fixed charge the parts share it in the cheapest way that their counted states allow, which may leave a hole (h⁺) or an electron (e⁻) to the crystal. At a given Fermi level each has its own stable charge, and electrons come and go at that level. A neutral defect is the lowest of its neutral state and its charged ones with their carriers given to the crystal, at the band's edge or self-trapped. Each charge has the lowest sites, shape and spin that were found for it, so a level may join states on unlike sites. Levels are thermodynamic. Stable charges, structures and unlabelled values are HSE06's. A level at or just beyond an edge is of a localised state, and may lie inside the real gap, above all where HSE06's is too narrow. Another functional's values are for the same charges, from its own valence band, and may lie outside its own gap. They're left out where no such state was obtained in it, or its lowest isn't counted. A state isn't counted if a carrier has over 30% of its weight spread on the far half of the atoms, so shallow, hydrogen-like levels are missing, and such a donor or acceptor shows as charged across the gap. Nor is one in which the host breaks down at an extreme charge, by joining its anions with more holes than the parts bring or by further atoms leaving their sites, though most that have a milder charge's shape do count, as do most pairs with v_O at +2. Such states weren't searched in full. A state's energy is its cell's less the perfect cell's, with its electrons exchanged at the valence band's top and no reservoir for its atoms. Its nearest atoms are in Å from its middle. An atom's moment is the spin in its share of the cell, which can be a neighbour's dangling bond's. A small v is a vacancy.", "notes_with_values_in_HSE06_unless_they_name_another_method": ["Some of these results are doubtful; see the notes after them."], "band_gap_eV": {"HSE06": 5.6, "PBE0": 6.32, "r2SCAN": 4.88}, "binding_energies": {"at_fixed_charge": [{"reaction": "Hf_Al(+1) + Hf_Al(+1) → Hf_Al–Hf_Al(+2)", "binding_eV": {"HSE06": -0.56, "PBE0": -0.56, "r2SCAN": -0.56, "r2SCAN_in_the_large_cell": -0.54}}, {"reaction": "Hf_Al(0) + Hf_Al(+1) → Hf_Al–Hf_Al(+1)", "binding_eV": {"HSE06": 0.78, "PBE0": 0.78, "r2SCAN": 0.75, "r2SCAN_in_the_large_cell": 0.78}}, {"reaction": "Hf_Al(0) + Hf_Al(0) → Hf_Al–Hf_Al(0)", "binding_eV": {"HSE06": 1.31, "PBE0": 1.31, "r2SCAN": 1.24, "r2SCAN_in_the_large_cell": 1.28}}, {"reaction": "Hf_Al(-1) + Hf_Al(0) → Hf_Al–Hf_Al(-1)", "binding_eV": {"HSE06": 1.72, "PBE0": 1.73, "r2SCAN": 1.62, "r2SCAN_in_the_large_cell": 1.68}}, {"reaction": "Hf_Al(-1) + Hf_Al(-1) → Hf_Al–Hf_Al(-2)", "binding_eV": {"HSE06": 1.63, "PBE0": 1.64, "r2SCAN": 1.43, "r2SCAN_in_the_large_cell": 1.54}}], "by_fermi_level_in_HSE06": [{"fermi_level": "the valence band's top", "reaction": "Hf_Al(+1) + Hf_Al(+1) → Hf_Al–Hf_Al(+2)", "binding_eV": {"HSE06": -0.56}}, {"fermi_level": "mid-gap", "reaction": "Hf_Al(+1) + Hf_Al(+1) → Hf_Al–Hf_Al(+2)", "binding_eV": {"HSE06": -0.56}}, {"fermi_level": "the conduction band's bottom", "reaction": "Hf_Al(-1) + Hf_Al(-1) → Hf_Al–Hf_Al(-2)", "binding_eV": {"HSE06": 1.63}}], "between_neutral_defects_in_HSE06": {"binding_eV": {"HSE06": 1.31}, "with_their_carriers_in_the_crystal": []}, "further_apart_in_r2SCAN": {"charge": 2, "about": "Some pairings beyond nearest neighbours, on the nearest pair's kinds of site, each relaxed once at its spin, with no search. A negative energy means that it's bound more strongly.", "pairings": [{"sites_apart_Å": 4.37, "energy_above_the_nearest_pair_eV": {"r2SCAN": -0.2}}, {"sites_apart_Å": 4.37, "energy_above_the_nearest_pair_eV": {"r2SCAN": -0.19}}, {"sites_apart_Å": 4.37, "energy_above_the_nearest_pair_eV": {"r2SCAN": -0.16}}]}}, "stable_charges_in_HSE06": [2, 1, 0, -1, -2], "charge_transition_levels": [{"transition": "(+2/+1)", "above_valence_band_eV": {"HSE06": 3.59, "PBE0": 3.97, "r2SCAN": 3.02, "r2SCAN_in_the_large_cell": 3.02}, "below_conduction_band_in_HSE06_eV": 2.0}, {"transition": "(+1/0)", "above_valence_band_eV": {"HSE06": 4.41, "PBE0": 4.8, "r2SCAN": 3.85, "r2SCAN_in_the_large_cell": 3.83}, "below_conduction_band_in_HSE06_eV": 1.19}, {"transition": "(0/-1)", "above_valence_band_eV": {"HSE06": 5.03, "PBE0": 5.41, "r2SCAN": 4.48, "r2SCAN_in_the_large_cell": 4.47}, "below_conduction_band_in_HSE06_eV": 0.57}, {"transition": "(-1/-2)", "above_valence_band_eV": {"HSE06": 5.54, "PBE0": 5.92, "r2SCAN": 5.06, "r2SCAN_in_the_large_cell": 5.0}, "below_conduction_band_in_HSE06_eV": 0.06}], "parts_alone": {"Hf_Al": {"stable_charges_in_HSE06": [1, 0, -1], "charge_transition_levels": [{"transition": "(+1/0)", "above_valence_band_eV": {"HSE06": 4.94, "PBE0": 5.32, "r2SCAN": 4.33, "r2SCAN_in_the_large_cell": 4.34}, "below_conduction_band_in_HSE06_eV": 0.66}, {"transition": "(0/-1)", "above_valence_band_eV": {"HSE06": 5.45, "PBE0": 5.83, "r2SCAN": 4.87, "r2SCAN_in_the_large_cell": 4.87}, "below_conduction_band_in_HSE06_eV": 0.15}]}}, "states": [{"method": "HSE06", "charge": 2, "stable_for_fermi_levels_eV": [0.0, 3.59], "net_spin_μB": 0, "structure": "One Hf lies on a 4-fold site of Al, with 5 N at 2.01 to 2.76 Å. One Hf lies on a 4-fold site of Al, with 4 N at 2.02 to 2.04 Å. Those two atoms are 3.24 Å apart.", "energy_eV": {"HSE06": -30371.158}, "of_which_Kumagai_Oba_correction_eV": 1.633, "nearest_atoms": ["Hf 0.81 0.47 -1.32", "Hf -0.81 -0.47 1.32", "N 2.48 -0.55 -1.79", "N 0.77 2.43 -1.79", "N -2.47 0.51 0.72", "N -0.79 -2.40 0.72", "N -0.79 -0.46 3.35", "N -0.91 -0.53 -1.70", "N 0.88 0.51 0.74"], "next_state_found": {"method": "HSE06", "higher_by_eV": {"HSE06": 0.04}, "net_spin_μB": 0, "structure": "One Hf lies on a 4-fold site of Al, with 5 N at 2.00 to 2.94 Å. One Hf lies on a 4-fold site of Al, with 5 N at 2.00 to 2.94 Å. Those two atoms are 3.26 Å apart."}}, {"method": "HSE06", "charge": 1, "stable_for_fermi_levels_eV": [3.59, 4.41], "net_spin_μB": 1, "structure": "One Hf lies on a 4-fold site of Al, with 4 N at 2.03 to 2.08 Å. One Hf lies on a 4-fold site of Al, with 4 N at 2.03 to 2.08 Å. Those two atoms are 3.05 Å apart. Its largest moments, in μB, are 0.27 on Hf and 0.27 on Hf.", "energy_eV": {"HSE06": -30367.564}, "of_which_Kumagai_Oba_correction_eV": 0.618, "nearest_atoms": ["Hf -0.76 1.32 0.00", "Hf 0.76 -1.32 0.00", "N 2.46 -0.42 -0.64", "N 0.87 2.34 -0.64", "N -1.01 -0.59 -0.72", "N -0.84 1.34 2.05", "N 0.74 -1.39 2.05", "N -2.50 2.28 -0.60", "N 0.72 -3.31 -0.60"], "next_state_found": {"method": "HSE06", "higher_by_eV": {"HSE06": 0.2}, "net_spin_μB": 1, "structure": "One Hf lies on a 4-fold site of Al, with 5 N at 2.03 to 2.91 Å. One Hf lies on a 4-fold site of Al, with 4 N at 2.03 to 2.10 Å. Those two atoms are 3.02 Å apart. Its largest moments, in μB, are 0.32 on Hf, 0.28 on Hf and 0.10 on N."}}, {"method": "HSE06", "charge": 0, "stable_for_fermi_levels_eV": [4.41, 5.03], "net_spin_μB": 2, "structure": "One Hf lies on a 4-fold site of Al, with 5 N at 2.05 to 2.90 Å. One Hf lies on a 4-fold site of Al, with 5 N at 2.05 to 2.91 Å. Those two atoms are 2.89 Å apart. Its largest moments, in μB, are 0.54 on Hf, 0.54 on Hf and 0.13 on N.", "energy_eV": {"HSE06": -30363.152}, "of_which_Kumagai_Oba_correction_eV": 0, "nearest_atoms": ["Hf -0.72 -1.25 0.00", "Hf 0.72 1.25 0.00", "N 2.51 0.41 -0.54", "N 0.90 -2.39 -0.54", "N -1.15 0.67 -0.64", "N 0.74 1.40 2.11", "N -0.84 -1.34 2.11", "N -2.52 -2.26 -0.51", "N 0.70 3.32 -0.51"], "next_state_found": {"method": "HSE06", "higher_by_eV": {"HSE06": 0.01}, "net_spin_μB": 0, "structure": "One Hf lies on a 4-fold site of Al, with 4 N at 2.03 to 2.17 Å. One Hf lies on a 4-fold site of Al, with 4 N at 2.02 to 2.17 Å. Those two atoms are 2.94 Å apart."}}, {"method": "HSE06", "charge": -1, "stable_for_fermi_levels_eV": [5.03, 5.54], "net_spin_μB": 1, "structure": "One Hf lies on a 4-fold site of Al, with 5 N at 2.04 to 2.93 Å. One Hf lies on a 4-fold site of Al, with 5 N at 2.03 to 2.94 Å. Those two atoms are 2.84 Å apart. Its largest moments, in μB, are 0.25 on Hf and 0.24 on Hf.", "energy_eV": {"HSE06": -30358.121}, "of_which_Kumagai_Oba_correction_eV": -0.209, "nearest_atoms": ["Hf -0.71 -1.23 0.00", "Hf 0.71 1.23 0.00", "N 2.53 0.51 -0.56", "N 0.82 -2.45 -0.56", "N -1.21 0.71 -0.63", "N -0.90 -1.32 2.12", "N 0.69 1.44 2.12", "N -2.61 -2.23 -0.53", "N 0.64 3.38 -0.52"], "next_state_found": {"method": "HSE06", "higher_by_eV": {"HSE06": 0.12}, "net_spin_μB": 1, "structure": "One Hf lies on a 4-fold site of Al, with 5 N at 2.08 to 2.88 Å. One Hf lies 0.40 Å from a 4-fold site of Al, with 5 N at 2.08 to 2.78 Å. Those two atoms are 2.79 Å apart. Its largest moments, in μB, are 0.22 on Hf and 0.21 on Hf."}}, {"method": "HSE06", "charge": -2, "stable_for_fermi_levels_eV": [5.54, 5.6], "net_spin_μB": 0, "structure": "One Hf lies 0.31 Å from a 4-fold site of Al, with 5 N at 2.04 to 2.86 Å. One Hf lies 0.31 Å from a 4-fold site of Al, with 5 N at 2.04 to 2.87 Å. Those two atoms are 2.78 Å apart.", "energy_eV": {"HSE06": -30352.58}, "of_which_Kumagai_Oba_correction_eV": -0.028, "nearest_atoms": ["Hf -1.39 0.00 0.00", "Hf 1.39 0.00 0.00", "N 1.72 -1.95 -0.47", "N -1.72 -1.95 -0.47", "N 0.00 1.47 -0.53", "N 1.60 0.14 2.19", "N -1.60 0.15 2.19", "N 3.25 1.17 -0.44", "N -3.25 1.18 -0.44"], "next_state_found": {"method": "HSE06", "higher_by_eV": {"HSE06": 0.16}, "net_spin_μB": 0, "structure": "One Hf lies 0.33 Å from a 4-fold site of Al, with 5 N at 2.04 to 2.90 Å. One Hf lies 0.32 Å from a 4-fold site of Al, with 4 N at 2.03 to 2.30 Å. Those two atoms are 2.78 Å apart."}}, {"method": "HSE06", "charge": -3, "stable_for_fermi_levels_eV": null, "net_spin_μB": 1, "structure": "One Hf lies 0.33 Å from a 4-fold site of Al, with 4 N at 2.01 to 2.32 Å. One Hf lies 0.32 Å from a 4-fold site of Al, with 4 N at 2.08 to 2.35 Å and 2 Al at 2.68 Å. Those two atoms are 2.81 Å apart. Its largest moments, in μB, are 0.29 on Hf.", "energy_eV": {"HSE06": -30346.217}, "of_which_Kumagai_Oba_correction_eV": 0.569}], "search": {"charges_tried": [-4, -3, -2, -1, 0, 1, 2, 3, 4], "r2SCAN_relaxations_in_the_small_cell": 415, "r2SCAN_relaxations_in_the_main_cell": 47, "HSE06_relaxations": 13}, "host_crystal": {"lattice": "relaxed in r²SCAN", "primitive_cell_Å": ["3.1066 0.0000 0.0000", "-1.5533 2.6904 0.0000", "0.0000 0.0000 4.9785"], "atoms_Å": ["Al 0.0000 1.7936 0.0010", "Al 1.5533 0.8968 2.4902", "N 0.0000 1.7936 1.9008", "N 1.5533 0.8968 4.3900"], "static_permittivity_in_r2SCAN_xx_yy_zz": [7.7, 7.7, 9.1], "supercells": {"small": {"atoms": 72, "nearest_image_Å": 9.6}, "main": {"atoms": 160, "nearest_image_Å": 12.4, "matrix": [[-4, 0, 0], [1, -2, 2], [2, 5, 0]], "k_point": [0.188, 0.145, 0.25]}, "large": {"atoms": 320, "nearest_image_Å": 15.9}}}, "notes_on_the_results": {"notes_with_values_in_HSE06_unless_they_name_another_method": ["Hf_Al–Hf_Al(0) has another spin within 0.1 eV, so its spin is undecided.", "Hf_Al(-1) has another spin within 0.1 eV, so its spin is undecided."]}, "run_times": ["search of many r²SCAN relaxations, four at a time, in the small cell, 11 runs (72 atoms): 383 to 877 s each on 16 vCPUs (AMD EPYC).", "r²SCAN relaxation, in the main cell, 51 runs: 26 to 136 s each on 8 vCPUs (AMD EPYC, Intel Xeon).", "HSE06 band edges, in the primitive cell (4 atoms): 8 s on 32 vCPUs (AMD EPYC).", "r²SCAN band edges, in the primitive cell, 2 runs (4 atoms): 6 to 10 s each on 32 vCPUs (AMD EPYC).", "HSE06 relaxation, in the main cell, 14 runs: 5 to 13 s each on one H100.", "r²SCAN relaxation, in the large cell: 29 s on 32 vCPUs (AMD EPYC).", "r²SCAN relaxation, in the large cell, 5 runs: 4 to 7 s each on one H100.", "PBE0 relaxation, in the main cell, 6 runs: 4 to 10 s each on one H100.", "PBE0 band edges, in the primitive cell (4 atoms): 9 s on 32 vCPUs (AMD EPYC)."]}